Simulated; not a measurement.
{"step": "Ti(C2H5)Cl3* → Ti(C2H4)Cl3* + H*", "face": "γ-TiAl(110)", "about": "Part of a network of reactions for the thermal atomic layer deposition of TiAl on itself. The slab was cut from the crystal at rev-vdW-DF2's lattice (a = 2.808, c = 4.064 Å), and is 8.4 Å thick, with its lowest 57% of atoms held and Al outermost. Its indices are those of the usual four-atom cell, whose a is √2 times that one. In rev-vdW-DF2 it had the lowest surface energy, by only 1 to 3%, of 8 endings of 5 low-index faces that aren't polar, each in its smallest cell, at chemical potentials midway between those of the film's equilibria with its two neighbouring solids. In rev-vdW-DF2's tests of this slab with Cl, CO and an adatom, a finer k-mesh than the energies' moved an energy of adsorption by up to 0.02 eV (1.3%), a wider cell (where the site was the same) by 0.02 eV (1.4%), and more held layers by 0.09 eV (6.0%), where the percentages are of those energies' mean size. The film is taken to be this form of the crystal, though it may grow in another, or be amorphous. The clean slab has no moment in rev-vdW-DF2, but r²SCAN+rVV10 has a magnetic state that is 5 meV an atom lower, which isn't used.", "method": "Plane-wave PAW DFT in our DFT code. rev-vdW-DF2 made the structures and vibrations, from starts that learned potentials proposed, and r²SCAN+rVV10, optB88-vdW and RPBE are single points on those structures. optB88-vdW is close kin to rev-vdW-DF2, so their agreement shows little, and RPBE has no dispersion, so it binds large fragments too weakly. A star marks what is adsorbed. Each fragment is alone in its cell on a clean face, where a film that grows is crowded and rough. Energies are electronic, with no zero-point energy unless they say so. The slab is Al48Ti36, with its lowest 48 atoms held, in a cell of 1.37 nm² by 25 Å, with a dipole correction. Its k-mesh is 2×2 shifted for structures and 3×3 for energies, which are extrapolated from a Gaussian smearing of 0.2 eV. Each energy had a search for lower electronic states. rev-vdW-DF2's also tested for a magnet, and the other methods have spin only where it found one. Wavenumbers are with the slab held still, so by the reduced mass the stretch of a bond to one of its atoms is too low, by up to about half where that atom is much the lighter. Reactants and products are each at their lowest found, and apart, from runs that aren't among those timed here. Atoms count as bonded within 1.22 times the sum of their covalent radii plus 0.1 Å, and hollows of different stacking aren't told apart.", "search": "The learned potential PET-MAD began 18 scans and 40 guesses with the bonds half made, and refined the lowest, which it also tried at 24 other places. Another learned potential climbed from 32 copies of the lowest tops. DFT tried 3 of the lowest paths, and a lower one may exist. Moves between sites and conformers are taken to be faster than the step. One calculator jumped between all these structures, which is the likely cause of any warning on its trajectory's energy.", "known_errors": ["Against 15 barriers of small molecules on Ru, Rh, Ir and NiAl, derived from measurements (three are those of functionals that match molecular beams, one of them RPBE), the mean absolute error was 0.41 eV (46% of the mean size) in rev-vdW-DF2, 0.50 (55%) in r²SCAN+rVV10, 0.35 (39%) in optB88-vdW and 0.16 (18%) in RPBE. On average rev-vdW-DF2 put the 7 from the gas 0.56 eV (77%) too low, the 5 splittings on the surface 0.29 eV (31%) too low and the 3 recombinations 0.28 eV (22%) too high. In rev-vdW-DF2, 29 differences between them of over 0.2 eV (0.87 on average) were 58% off, and 86% had the right sign. So rev-vdW-DF2 missed our pass mark (0.2 eV and 25%, with differences under 50% off and 85% right in sign). RPBE met it. Trends between faces are barely tested. No measured case had a halogen, a precursor or a large ligand, or was on Mo or a silicide.", "In all 26 whole reactions that were checked against tabulated enthalpies (of metal halides, carbonyls and RuO₄), all four methods put the way from the gaseous precursor to the film too far uphill, by a mean 1.6 to 1.9 eV a molecule (47% to 57% of the mean size). Their spread doesn't show this error, and how it's shared among the steps is unknown.", "A random 162 steps were searched again on PET-MAD alone, about three times as hard and from another seed. In rev-vdW-DF2 its top was over 0.1 eV lower (about 14% of a typical barrier) in 24, and that much higher in 11. Only 10 of the lower ones were converged saddles that lead to the products, and those were at most 0.5 eV lower.", "As a test of the program alone, VASP made r²SCAN+rVV10 single points on the same structures for 1099 steps of smaller fragments without spin. Its barriers differed from our DFT code's by a mean 0.004 eV (0.6% of their mean size), and by at most 0.03."], "outcome": "The top is a saddle that was converged on DFT's forces, with a negative curvature along its mode. DFT relaxations from its two sides gave the structures before and after it. Those could stop at 0.05 eV/Å, so either may be a shelf and no true minimum.", "top_above_the_reactants_eV": {"rev-vdW-DF2": 0.88, "r²SCAN+rVV10": 0.91, "optB88-vdW": 0.89, "RPBE": 0.85, "range": "0.06 eV, 7% of their mean size (0.03 eV without RPBE)"}, "reaction_energy_eV": {"rev-vdW-DF2": 0.09, "r²SCAN+rVV10": 0.09, "optB88-vdW": 0.1, "RPBE": 0.28, "range": "0.19 eV, 136% of their mean size (0.01 eV without RPBE)", "signs": "agree"}, "rates": {"about": "By transition-state theory, at kT/h over the highest in free energy of the top and the two sides, with no tunnelling, diffusion or count of equivalent paths. Where two fragments meet, a constant is per site, and is to be multiplied by both coverages. The adsorbate's atoms vibrate harmonically on a rigid slab, with imaginary modes and those under 50 cm⁻¹ raised to that, which understates the entropy of what is loosely bound.", "°C": [200, 300, 400], "forward": {"rev-vdW-DF2_zero_point_change_to_the_top_eV": -0.11, "rev-vdW-DF2_prefactor_over_the_top_at_300_°C_per_s": "7.4e+12", "log10_rate_constant_per_s": {"rev-vdW-DF2": [4.6, 6.1, 7.2], "r²SCAN+rVV10": [4.3, 5.8, 6.9], "optB88-vdW": [4.6, 6.1, 7.1], "RPBE": [5.0, 6.4, 7.4], "range": [0.7, 0.6, 0.5], "range_without_RPBE": [0.3, 0.3, 0.3]}}, "backward": {"rev-vdW-DF2_zero_point_change_to_the_top_eV": 0.04, "rev-vdW-DF2_prefactor_over_the_top_at_300_°C_per_s": "3.3e+13", "log10_rate_constant_per_s": {"rev-vdW-DF2": [4.6, 6.2, 7.3], "r²SCAN+rVV10": [4.3, 6.0, 7.1], "optB88-vdW": [4.7, 6.3, 7.4], "RPBE": [7.0, 8.2, 9.0], "range": [2.7, 2.2, 1.9], "range_without_RPBE": [0.4, 0.3, 0.3]}}}, "in_rev-vdW-DF2": {"apart": {"Ti(C2H5)Cl3*": "Ti to 4 Al and 1 Ti; C to 1 Al; Cl to 1 Al (×3)", "Ti(C2H4)Cl3*": "Ti to 4 Al and 1 Ti; C to 1 Al (×2); Cl to 1 Al (×3)", "H*": "H to 1 Al and 2 Ti"}, "along_the_path": {"before": {"eV_against_the_top_on_the_structures_mesh": -0.11, "parting_C5–H8_Å": 1.21, "bonded": "Ti to 4 Al and 1 Ti; Cl to 1 Al (×3)"}, "top": {"eV_against_the_top_on_the_structures_mesh": 0.0, "parting_C5–H8_Å": 1.55, "bonded": "Ti to 4 Al and 1 Ti; H to 1 Al; Cl to 1 Al (×3)"}, "after": {"eV_against_the_top_on_the_structures_mesh": -0.15, "parting_C5–H8_Å": 2.43, "bonded": "Ti to 4 Al and 1 Ti; H to 1 Al; Cl to 1 Al (×3)"}}, "at_the_top": {"bonds_to_the_slab_Å": {"Ti1–Al(s)": [2.87, 3.0, 3.02, 3.02], "Ti1–Ti(s)": [2.92], "H8–Al(s)": [1.94], "Cl9–Al(s)": [2.33], "Cl10–Al(s)": [2.29], "Cl11–Al(s)": [2.3]}, "own_bonds_Å": {"Ti1–C2": 2.37, "Ti1–C5": 2.52, "C2–C5": 1.4, "Ti1–H8": 1.84, "Ti1–Cl9": 2.49, "Ti1–Cl10": 2.5, "Ti1–Cl11": 2.51}, "bader_charge_e": -1.52, "bader_charges_e": {"Ti1": 1.36, "C2": -0.18, "C5": -0.09, "Cl9": -0.78, "Cl10": -0.79, "Cl11": -0.79}, "work_function_eV": {"clean": 4.29, "with_it": 4.38}, "d_band_centre_of_the_bonded_atoms_when_clean_eV": 1.13, "largest_move_of_a_slab_atom_Å": 0.2, "wavenumbers_cm-1": "557i 52 65 73 105 124 145 150 165 184 194 197 247 257 279 298 373 433 483 744 804 857 1052 1119 1210 1247 1408 1454 1506 3019 3078 3099 3167", "structure_Å": "Ti1 0.00 0.00 1.72; C2 -0.34 -0.41 4.03; H3 -0.68 0.54 4.44; H4 0.63 -0.77 4.37; C5 -1.27 -1.30 3.47; H6 -2.33 -1.07 3.54; H7 -1.03 -2.36 3.41; H8 -1.38 -1.20 1.92; Cl9 1.73 1.61 2.50; Cl10 -1.76 1.67 2.36; Cl11 1.70 -1.76 2.27; Ti(s) 0.10 0.12 -1.20; Al(s) 2.17 -1.29 0.07; Al(s) -1.97 -1.30 0.08; Al(s) 2.13 1.53 0.20; Al(s) -2.01 1.53 0.09"}}, "notes": ["Past the top further bonds part, to give TiHCl3* + C2H4*, so the path doesn't end at the equation's products, and any backward rate follows only from detailed balance."], "run_times": ["a search for a fragment's poses with the learned potential PET-MAD (95 atoms): 429 s on 16 vCPUs (AMD EPYC).", "a search for a step's saddles with the learned potential PET-MAD (95 atoms): 1,325 s on 16 vCPUs (AMD EPYC).", "rev-vdW-DF2 search for a saddle and its ends in our DFT code, with the learned potential PET-MAD choosing the steps, 2 runs (95 atoms): 520 to 571 s each on 16 vCPUs (AMD EPYC, Intel Xeon).", "rev-vdW-DF2 relaxation of a slab in our DFT code (84 atoms): 24 s on 16 vCPUs (AMD EPYC).", "rev-vdW-DF2 single point on a slab in our DFT code, with a search for lower electronic states, 3 runs (84 to 95 atoms): 22 to 803 s each on 16 vCPUs (AMD EPYC, Intel Xeon).", "r²SCAN+rVV10 single point on a slab in our DFT code, with a search for lower electronic states, 2 runs (84 to 95 atoms): 85 to 372 s each on 16 vCPUs (AMD EPYC, Intel Xeon).", "optB88-vdW single point on a slab in our DFT code, with a search for lower electronic states, 2 runs (84 to 95 atoms): 35 to 181 s each on 16 vCPUs (AMD EPYC, Intel Xeon).", "RPBE single point on a slab in our DFT code, with a search for lower electronic states, 2 runs (84 to 95 atoms): 26 to 141 s each on 16 vCPUs (AMD EPYC, Intel Xeon).", "searches for saddles and their ends with a learned potential, and not DFT (95 atoms): 23 s on one shared H100.", "rev-vdW-DF2 force constants of an adsorbate by finite differences in our DFT code, 2 runs (95 atoms): 458 to 819 s each on 16 vCPUs (AMD EPYC, Intel Xeon)."]}